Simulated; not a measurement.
{"formula": "Sr5Ge2N6", "space_group": "C2/c", "property": "elastic stiffness", "method": {"name": "r²SCAN, from the stresses under strains of about 1% with the atoms relaxed, at 0 K", "program": "dft", "known_error": "In our tests of r²SCAN on semiconductors and insulators without moments, the bulk modulus was typically 6% from the measured one (167 crystals), and the shear modulus 4%, mostly too high (57)."}, "notes": ["The constants are the independent ones, in Voigt's notation, with x along a and y in the plane of a and b.", "The first three moduli are a polycrystal's, as Hill's means of Reuss's and Voigt's bounds, and they give the sound speeds and the Debye temperature. The hydrostatic bulk modulus is a single crystal's, in the limit of zero pressure. The minimum conductivity is Cahill's estimate of what vibrations alone would carry in the same solid fully disordered, at high temperature, and isn't the crystal's.", "An elastically stable crystal can still have unstable vibrations.", "The remaining notes are on the crystal's structure and ground state.", "The gap in r²SCAN is typically 20 to 30% too narrow, by our tests."], "values": {"bulk_modulus_GPa": 82.1, "shear_modulus_GPa": 36.0, "young_modulus_GPa": 94.2, "poisson_ratio": 0.31, "elastically_stable": true, "elastic_constants_GPa": {"C11": 152, "C12": 66.4, "C13": 41.7, "C22": 92.6, "C23": 70.1, "C33": 153, "C44": 40.1, "C55": 45.3, "C66": 38.7, "C15": -0.6, "C25": -5.2, "C35": -17.2, "C46": -9.0}, "density_g_per_cm3": 4.88, "hydrostatic_bulk_modulus_GPa": 80.4, "bulk_modulus_bounds_GPa": [80.4, 83.8], "shear_modulus_bounds_GPa": [32.6, 39.5], "universal_anisotropy_index": 1.1, "bulk_over_shear_modulus": 2.28, "young_moduli_along_x_y_z_GPa": [104, 44.5, 95.1], "linear_compressibilities_along_x_y_z_per_TPa": [2.88, 6.61, 2.94], "longitudinal_sound_speed_km_per_s": 5.16, "transverse_sound_speed_km_per_s": 2.72, "mean_sound_speed_km_per_s": 3.04, "debye_temperature_K": 349, "minimum_lattice_thermal_conductivity_W_per_m_K": 0.88}, "structure": {"cell": {"a": 10.381, "b": 6.556, "c": 13.561, "beta": 100.17}, "sites": [["Sr", "4e", 0, 0.1215, 0.25], ["Sr", "8f", 0.0581, 0.2344, 0.9968], ["Sr", "8f", 0.1553, 0.4122, 0.7155], ["Ge", "8f", 0.223, 0.3746, 0.4239], ["N", "8f", 0.0564, 0.4613, 0.373], ["N", "8f", 0.1484, 0.0435, 0.6483], ["N", "8f", 0.2169, 0.0744, 0.4364]], "relaxed_in": "r²SCAN", "starting_structure": "a calculated one from the Materials Project"}, "ground_state": {"method": "r²SCAN", "program": "dft", "energy_above_hull_meV_per_atom": 0, "magnetic_order": "none"}, "run_times": {"this_property": ["r²SCAN relaxation in a fixed cell for the elastic constants, 8 runs (26 atoms, 50 k-points): from 37 s (1 step) to 2.2 min (5 steps) on 4 vCPUs, summing to 11 min.", "r²SCAN relaxation in a fixed cell for the elastic constants (26 atoms, 50 k-points, 5 steps): 19 s on 16 vCPUs (AMD EPYC).", "Together these used 49 vCPU-minutes."]}}